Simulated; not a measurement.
{"property": "adsorption energy", "adsorbate": "SnCl4", "adsorbate_name": "tin tetrachloride", "adsorbate_formula": "Cl4Sn", "surface": "bare Ir(111)", "series": ["Adsorption of the compounds MCl4 on bare Ir(111), changing the central atom M", "Adsorption of SnCl4 on the close-packed faces of bare metals, changing the metal"], "definition": "The energy of the slab with one adsorbate, less those of the relaxed clean slab and the free adsorbate, so that a negative one means binding. It has no zero-point, thermal or spin–orbit term.", "method": "Plane-wave PAW DFT, with a dipole correction and Gaussian smearing of 0.2 eV, extrapolated to none. r²SCAN+rVV10 relaxed the slabs at a cutoff of 570 eV with a shifted 2×2 mesh, and their energies are single points with a shifted 3×3 mesh. rev-vdW-DF2 and vdW-DF2 each relaxed the lowest structure and its references again, with no search of its own (so a looser form may be lower in it) and with the slab scaled to its own lattice, at 510 eV (570 for vdW-DF2). The free adsorbate is in a box, at Γ with 0.01 eV of smearing. The DFT code's cutoffs are the middle of a smooth edge, and its single points have its search for lower electronic states. The slab's runs have no spin.", "slab": "The slab was cut from the bulk crystal, with 4 atomic layers. The lowest 2 are held at the bulk's places. Its cell has 64 Ir, and one adsorbate on one side, which is 0.98 per nm².", "search": "The learned potential PET-MAD with D3 and another learned potential proposed poses from 208 starts and 48 further moves. DFT took a few steps in 13 trials, and went on to relax 3. The search was for the whole molecule, and didn't look for its reactions, whose products may lie much lower. Starts were put in contact, so a barrier may lie between the gas and a structure here.", "known_errors": "Against 16 measured energies of NH₃ and small organic molecules on Cu, Ag, Au and Pt, r²SCAN+rVV10 failed our check. It missed them by 0.22 eV on average (31% of their mean), always binding too strongly, and changes between like cases by 0.22 eV (42%). The other methods' errors in the energies were 11% in rev-vdW-DF2, 34% in vdW-DF2 and 55% in RPBE (4 cases). None of those adsorbates had Cl or Sn. Against the RPA on its own structures, on Cu, Ru, Mo and TiN, r²SCAN+rVV10 bound molecules more strongly by 0.42 eV on average (44%, in 38 cases), and atoms and radicals by 0.45 eV (12%, in 17). rev-vdW-DF2 did so by 21% and 13%. In 70 random cases, two searches that were at least as thorough as this one differed by over 0.05 eV in five (by up to 1.2 eV, or about 50%), and in a sixth only one of them found a minimum with the molecule whole. So a lower structure is missed in a few per cent or more. In 25 cases, 1.3 to 2 times the area moved the energy by 0.02 eV on average (1%), and 0.19 at most. On ten metallic faces two more held layers moved CO's and O's energies by 0.06 eV on average (2%), and by 0.13 at most. ", "doubts": ["Some of these results are doubtful; see the notes after them."], "adsorption_energy_eV": {"r²SCAN+rVV10": -3.21, "rev-vdW-DF2": -3.08, "vdW-DF2": null}, "why_null": {"vdW-DF2": "It didn't keep this form in that functional. It is split into Sn (bonded to the surface's Ir) and 4 × Cl (bonded to the surface's Ir). Within the adsorbate 4 Sn–Cl bonds opened."}, "agreement": "The 2 functionals agree on the sign. They span 0.13 eV, or 4% of r²SCAN+rVV10's value.", "lower_product_from_another_start": {"about": "So in r²SCAN+rVV10 the whole adsorbate is at best metastable. The barrier to this wasn't calculated and may be high, and other products may lie lower.", "binding": "It is split into Cl3Sn (bonded to the surface's Ir) and Cl (bonded to the surface's Ir). Within the adsorbate 1 Sn–Cl bond opened.", "energy_from_the_same_zero_eV": {"r²SCAN+rVV10": -3.38, "rev-vdW-DF2": -3.17, "vdW-DF2": -2.38}}, "in_r²SCAN+rVV10": {"geometry": {"about": "A bond here is a distance within 0.4 Å of the sum of two covalent radii, or 0.3 Å with H.", "binding": "Its Sn is bonded to 1 Ir of the surface; 4 of its Cl are each bonded to 1 Ir of the surface.", "bonds_to_the_surface": {"adsorbate Sn (which had bonds to 4 Cl) to surface Ir": {"ang": [2.64], "bond_index_ICOBI": [0.59]}, "adsorbate Cl (which had bonds to 1 Sn) to surface Ir": {"ang": [2.37, 2.37, 2.37, 2.38], "bond_index_ICOBI": [0.41, 0.41, 0.41, 0.41]}}, "height_of_its_lowest_Cl_over_the_outermost_Ir_ang": 2.4, "its_most_changed_bonds_free_and_adsorbed_ang": {"Sn–Cl": [[2.295, 2.885], [2.295, 2.879], [2.295, 2.87], [2.295, 2.866]]}, "largest_move_in_the_slab_but_for_H_ang": {"Ir": 0.08}, "shortest_distance_to_its_periodic_images_ang": 5.21}, "parts_of_the_energy_eV": {"straining_the_slab": 0.21, "straining_the_adsorbate": 5.83, "between_its_periodic_images_without_the_slab": -0.01, "joining_the_two_in_those_shapes": -9.24}, "rVV10's_term_within_the_whole_eV": -0.91, "bader_charges_e": {"net_on_the_adsorbate's_atoms": -0.81, "at_its_closest_bonds_before_and_after": {"adsorbate Sn (which had bonds to 4 Cl)": [2.08, 1.11], "adsorbate Cl (which had bonds to 1 Sn)": [-0.52, -0.48], "surface Ir": [-0.07, -0.31]}}, "dipole_of_the_free_adsorbate_debye": 0.0, "work_function_clean_and_covered_eV": [5.63, 5.56], "d_band_centre_of_the_clean_site_from_the_fermi_level_eV": {"Ir": -2.32}, "vibrations": {"about": "Harmonic and unscaled. The slab is fixed but for atoms bonded to the adsorbate (unless 6.5 or more times as heavy as their partner), so some modes are partly the slab's. The zero-point change is with all of it fixed. The adsorbed list has only modes with over 12% of their kinetic energy on the adsorbate. Modes against the surface are rough, and those under 100 cm⁻¹ aren't listed.", "free_per_cm": [398, 396, 396, 359, 123, 122, 122], "adsorbed_per_cm": [281, 273, 273, 269, 186, 154, 148, 143, 134, 129, 129, 128, 117, 115, 114, 112, 108, 102], "change_of_zero_point_energy_on_adsorption_eV": 0.0}, "other_relaxed_structures": [{"binding": "Its Sn is bonded to 1 Ir of the surface; 3 of its Cl are each bonded to 1 Ir of the surface.", "closest_bonds": ["adsorbate Sn (which had bonds to 4 Cl) to surface Ir, 2.56 Å", "adsorbate Cl (which had bonds to 1 Sn) to surface Ir, 2.41 Å"], "energy_from_the_same_zero_eV": -3.04}], "structure": {"about": "In Å, from the slab's nearest atom, with z along the outward normal.", "cell_ang": [[10.844, 0.0, 0.0], [-5.422, 9.391, 0.0], [0.0, 0.0, 28.0]], "adsorbate": ["Sn 1.38 -2.35 2.59", "Cl 3.11 -4.62 2.35", "Cl -0.36 -0.06 2.34", "Cl 3.09 -0.05 2.35", "Cl -0.37 -4.62 2.35"], "nearest_atoms_of_the_slab": ["Ir 0.00 0.00 0.00", "Ir 2.77 0.00 0.00", "Ir 0.00 -4.71 0.00", "Ir 2.77 -4.70 0.00", "Ir 1.38 -2.35 -0.05", "Ir -2.71 -4.70 -0.08", "Ir -2.71 0.00 -0.08", "Ir 5.48 -4.70 -0.08", "Ir 5.47 0.00 -0.08", "Ir -1.36 -2.34 -0.09", "Ir 4.13 -2.35 -0.09", "Ir -1.33 2.35 -0.08", "Ir 4.09 2.35 -0.09", "Ir 1.38 2.38 -0.08", "Ir 1.38 -7.07 -0.08"]}}, "as_the_other_functionals_relaxed_it": {"rev-vdW-DF2": {"lattice_longer_by_percent": 0.6, "bond_from_its_Sn_to_Ir_ang": 2.66}}, "orbital_levels_from_the_vacuum_eV": {"about": "An empty level within 1.2 eV of the vacuum is left out.", "r²SCAN+rVV10": {"free_adsorbate": {"highest_filled": -8.68, "lowest_empty": -3.93}}}, "notes_on_the_results": {"doubts": ["It counts as whole, but has 4 Sn–Cl bonds stretched by over 18%, and so has gone part of the way to a reaction."]}, "runs_below": "They are those on the slab with its adsorbate, and any that ran out of memory. The references' had like inputs, and are left out with their warnings. The first steps were stopped after six on purpose, which the DFT code can call a failure.", "run_times": ["relaxations with a learned potential, and not DFT (69 atoms): 12 s on one shared H100.", "search for poses with the learned potential PET-MAD-S 1.6.0 and D3 (69 atoms): 624 s on 16 vCPUs (Intel Xeon).", "r²SCAN+rVV10 first steps from several poses in the DFT code, 4 runs (69 atoms): 493 to 2,337 s each on 8 vCPUs (AMD EPYC, Intel Xeon).", "r²SCAN+rVV10 relaxation (69 atoms): 416 s on 8 vCPUs (Intel Xeon).", "r²SCAN+rVV10 forces at displaced structures, for vibrations, in the DFT code (69 atoms): 4,561 s on 8 vCPUs (AMD EPYC).", "r²SCAN+rVV10 single point, 3 runs (69 atoms): 594 to 1,154 s each on 8 vCPUs (Intel Xeon).", "rev-vdW-DF2 relaxation, 2 runs (69 atoms): 90 to 121 s each on 8 vCPUs (AMD EPYC).", "rev-vdW-DF2 single point, 2 runs (69 atoms): 184 to 257 s each on 8 vCPUs (AMD EPYC, Intel Xeon).", "vdW-DF2 relaxation, 2 runs (69 atoms): 310 to 368 s each on 8 vCPUs (Intel Xeon).", "vdW-DF2 single point, 2 runs (69 atoms): 114 to 227 s each on 8 vCPUs (AMD EPYC, Intel Xeon)."]}